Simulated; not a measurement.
{"formula": "V2RhPt", "space_group": "Cmmm", "property": "magnetic moments under pressure", "method": {"name": "r²SCAN, from cells of slightly less and more volume with the shape and atoms relaxed, at 0 K", "program": "dft", "known_error": "In our tests of r²SCAN on three strongly magnetic metals, the net moment's fall with pressure was within 12% of the measured one in two of them, but three times too small in YFe₂, and in 29 crystals whose d ln m/d ln V was 1 or more, another meta-GGA found no magnetic order in half, and typically differed by a factor of two in the rest."}, "notes": ["The values leave out spin–orbit coupling.", "The remaining notes are on the crystal's structure and ground state.", "r²SCAN can give a metal moments that are too large, or that the real one lacks, and can choose the wrong order."], "caution": "The crystal's structure or ground state is in some doubt; see the notes after the results.", "values": {"log_moment_slope_with_log_volume": 7.02, "hydrostatic_bulk_modulus_GPa": 221}, "structure": {"cell": {"a": 5.427, "b": 7.52, "c": 2.711}, "sites": [["V", "4e", 0.25, 0.25, 0], ["Rh", "2c", 0.5, 0, 0.5], ["Pt", "2d", 0, 0, 0.5]], "relaxed_in": "r²SCAN", "starting_structure": "a calculated one from the Alexandria database"}, "ground_state": {"method": "r²SCAN", "program": "dft", "energy_above_hull_meV_per_atom": 33, "magnetic_order": "antiferromagnetic"}, "notes_on_the_results": {"notes": ["With 2% less and more volume (steps of 0.02 in ln V), and the shape and atoms relaxed, in the same magnetic order, the pressure changes by +4.63 and −4.19 GPa, which is a bulk modulus of 221 GPa. Each 1% of volume changes a by 0.37%, b by 0.26% and c by 0.37%.", "The integral of the spin density's size, which is 0.47 μB per atom, changes by −14.40% when squeezed and by +13.67% when stretched, so d ln m/d ln V is 7.02.", "The remaining notes are on the crystal's structure and ground state.", "Another structure of this formula, one from Alexandria in space group P4/mmm, lies 17 meV per atom below the crystal."]}, "run_times": {"this_property": ["r²SCAN relaxation in a fixed cell, 8 runs (8 atoms, 9×9×9 k-mesh, spin-polarised, 1 step): 14 to 37 s each on 16 vCPUs, summing to 3.4 min."]}}